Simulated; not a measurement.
{"formula": "Ba2InO3F", "space_group": "P4/nmm", "property": "point defect", "of": {"defect": "O vacancy", "site": ["O", "4f", 0.75, 0.25, 0.2591]}, "method": {"name": "HSE06 supercell at one k-point, with the atoms held where r²SCAN left them after a search in PBEsol, and corrected for its size", "program": "VASP 6.6.1, with our DFT code for the band gap and the permittivities, and pydefect 0.10.1 for the correction", "known_error": "Seven anion vacancies' levels were 0.5 eV from measured ones on average."}, "notes": ["The remaining notes are on the crystal's structure and ground state.", "The gap in r²SCAN is typically 20 to 30% too narrow, by our tests."], "caution": "Some of these results are doubtful; see the notes after them.", "values": {"host_band_gap_eV": 3.62, "stable_charges": [2, 1, 0], "further_charges_may_be_stable": true, "transition_levels": [{"charges": "+2/+1", "above_valence_band_eV": 1.91, "below_conduction_band_eV": 1.71}, {"charges": "+1/0", "above_valence_band_eV": 2.07, "below_conduction_band_eV": 1.55}]}, "structure": {"origin_choice": 2, "cell": {"a": 4.178, "c": 13.923}, "sites": [["Ba", "2c", 0.25, 0.25, 0.1021], ["Ba", "2c", 0.25, 0.25, 0.3801], ["In", "2c", 0.25, 0.25, 0.7663], ["O", "2c", 0.25, 0.25, 0.9179], ["O", "4f", 0.75, 0.25, 0.2591], ["F", "2c", 0.25, 0.25, 0.5743]], "relaxed_in": "r²SCAN", "starting_structure": "a calculated one from the Materials Project"}, "ground_state": {"method": "r²SCAN", "program": "our DFT code", "energy_above_hull_meV_per_atom": 0, "magnetic_order": "none"}, "notes_on_the_results": {"notes": ["Charges from +2 to 0 were calculated, in a supercell of 112 atoms whose images lie 11.8 Å apart. There, at one mean-value k-point, away from Γ, VASP relaxed eight defect structures with PBEsol, and then, with r²SCAN, the best at each charge that the defect held. A relaxation stops, often at its first step in the second functional, once it is predicted to gain under 4 meV more in the first or 8 meV in the second, and that gain is counted. One that runs out of steps may have up to 50 meV left. The size correction (after Kumagai and Oba) uses a static permittivity of 15 to 23 by axis. Of two sites it is on the one that is lowest at a charge of +2, by 0.09 eV in PBEsol. Its other charges were started only there, and on another site its levels may differ.", "VASP then ran HSE06 on three of the defect's structures and on the perfect cell, with the atoms held. Those are the states that were stable in r²SCAN or might become so, and the hybrid hasn't tested any other charge. The valence-band top is the perfect cell's highest level, moved by r²SCAN's step from its k-point to the true top, and the gap of 3.6 eV is HSE06's by our DFT code.", "As the Fermi level rises through the gap, the defect's charge goes from +2 to +1, then 0. (+2/+1) lies 1.91 eV above the valence-band top and 1.71 eV below the conduction-band bottom. (+1/0) lies 2.07 eV above the valence-band top and 1.55 eV below the conduction-band bottom. No negative state was found to be stable in the gap.", "Counting from the valence-band top, the study from r²SCAN's energies, in the same gap, has (+2/+1) at 1.85 eV; (+1/0) at 2.05 eV.", "At a charge of +2, its 2 nearest In (at first 2.12 Å away) move about 0.1 Å outwards. At a charge of +1, with one unpaired electron and 73% of the atoms' spin on two In and six O, its 2 nearest In (at first 2.12 Å away) move about 0.05 Å inwards. At a charge of 0, its 2 nearest In (at first 2.12 Å away) move about 0.25 Å inwards.", "No run was made at a negative charge, since the search stops where PBEsol shows no level of the defect's own for more electrons, so such a state isn't ruled out.", "The charge +1 is stable by only 0.08 eV, which is within this method's error, so it may not be stable at all. HSE06 often makes so wide a gap too narrow, by a few tenths of an eV or, in the widest, by over 2 eV, so levels may lie further from one edge or both than is given, and one just inside the true gap may be missed."]}, "run_times": {"this_property": ["Our DFT code, r²SCAN single point (14 atoms, 36 k-points): 6 s on 4 vCPUs (AMD EPYC).", "Our DFT code, HSE06 single point with band energies (14 atoms, 36 k-points, bands at 1 k-point): 43 s on 16 vCPUs (AMD EPYC).", "Our DFT code, r²SCAN single point with band energies (14 atoms, 147 k-points, bands at 4 k-points): 11 s on 4 vCPUs (AMD EPYC).", "Our DFT code, r²SCAN DFPT Γ-point phonons, permittivity and Born charges with their ground state (14 atoms, 36 k-points, further k-points of its own for the field's response): 23 s on 16 vCPUs (AMD EPYC).", "pydefect, finite-size charge corrections, 9 runs: 2 to 4 s each on 4 vCPUs, summing to 24 s.", "Its runs, timed or not, include those on the perfect crystal, and the semilocal search for the defect's structures."]}}